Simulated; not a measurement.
{"formula": "SrVSi2O6", "space_group": "C2/c", "property": "band gap", "method": {"name": "HSE06, without phonons or spin–orbit coupling", "program": "dft", "known_error": "In our tests on seven magnetic oxides of Ti or V, HSE06's gap was 0.9 to 2.2 eV wider than the measured one."}, "notes": ["Excitations within a partly filled d shell can absorb light far below this gap.", "The remaining notes are on the crystal's structure and ground state.", "r²SCAN+U can choose the wrong magnetic order, or give one to a crystal that really has none."], "structure": {"cell": {"a": 9.975, "b": 9.307, "c": 5.26, "beta": 103.8}, "sites": [["Sr", "4e", 0, 0.1969, 0.25], ["V", "4e", 0, 0.592, 0.25], ["Si", "8f", 0.2149, 0.0908, 0.782], ["O", "8f", 0.1196, 0.4176, 0.1471], ["O", "8f", 0.1437, 0.2424, 0.7042], ["O", "8f", 0.1536, 0.0156, 0.0197]], "relaxed_in": "r²SCAN+U (U = 1 eV on V)", "starting_structure": "a guess, made by putting other elements into another crystal's structure, and relaxing or resizing it with learned potentials"}, "values": {"band_gap_eV": 3.48, "gap_type": "direct", "valence_top_at": "Γ", "conduction_bottom_at": "Γ", "least_direct_gap_eV": 3.48, "sizes_of_the_largest_moments_within_atomic_spheres_μB": {"V": 2.27}}, "ground_state": {"method": "r²SCAN+U", "program": "dft", "energy_above_hull_meV_per_atom": 0, "band_gap_eV": 2.63, "magnetic_order": "antiferromagnetic"}, "run_times": {"this_property": ["HSE06 single point with band energies (20 atoms, 36 k-points, bands at 4 k-points, spin-polarised): 51 s on 16 vCPUs (AMD EPYC)."]}}